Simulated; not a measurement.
{"material": "amorphous Ge₂₂Sb₂₂Te₃₂Se₂₄", "nominal_atomic_percent": {"Ge": 22.0, "Sb": 22.0, "Se": 24.0, "Te": 32.0}, "how_its_cells_were_made": "A learned potential (a NEP) cooled 6 melts of about 100 atoms (starting temperature 1200 K) at 0.7 to 2.1 K/ps, under 0.3 GPa, and another, PET-MAD, annealed them. VASP, in r²SCAN+rVV10 without spin, then relaxed each glass's atoms and volume at 0 K. The melts were cooled under a load, which was chosen to bring six trial glasses near their measured densities. So fast a quench leaves more disorder than a real glass has, and the composition may really crystallise or unmix.", "cells": 6, "density": {"method": "The volume that VASP's r²SCAN+rVV10 gave after the learned potential's quench.", "known_error": "It was about 4% under the measured density in 32 chalcogenide glasses and films.", "g_per_cm3": 5.3}, "thermal_conductivity": {"method": "Calculated by the harmonic theory of Allen and Feldman, in r²SCAN+rVV10 without spin, by our plane-wave PAW DFT code. That relaxed each cell's atoms again at its volume, to 0.003 eV/Å, and found its force constants by perturbation theory, at 300 eV and Γ. They were interpolated to 4×4×4 wavevectors, with the long-ranged forces of the Born charges. A mode's diffusivity sums its couplings to the others by the heat flux, and we gave that sum's delta function a Gaussian's standard deviation of 0.32 meV, which is four spacings of the lower half of the modes. The modes have Bose–Einstein statistics, and the structure is frozen at every temperature. Anharmonicity, the long free paths of sound waves, any electrons' heat and a film's interfaces are left out.", "known_error": "It usually reads low, and it failed its check on changes. For about 35 chalcogenide glasses and films at room temperature, it gave a median of about 0.75 of the measured value, and 0.6 to 1.15 for eight in ten. Most bulk selenides read about 0.7, as did Ge₂Sb₂Te₅, the best-measured film, while one laboratory's films and two Te-rich glasses mostly read high. It followed the changes among bulk Ge–Ga–Se glasses, but among like tellurides it did worse than assuming none. Other temperatures are unchecked, and many such glasses soften or crystallise below 600 K.", "numerical_tests": "In tests on about ten chalcogenide cells, another k-point moved the value at 300 K by up to 4%, and the recommended 500 eV by about 1% at most. Leaving out the Born charges' forces lowered it by 2 to 6%. VASP's force constants, with our own sum, gave 7% more in one cell. Twice the atoms moved GeSe₂'s by −1 ± 3%.", "cautions": ["Some of these results are doubtful; see the notes after them."], "at_300_k_w_per_m_k": 0.149, "its_standard_error_over_the_cells": 0.002, "by_cell_at_300_k_w_per_m_k": {"1": 0.148, "2": 0.154, "3": 0.147, "4": 0.143, "5": 0.146, "6": 0.153}, "thermal_diffusivity_at_300_k_mm2_per_s": 0.119, "by_temperature_w_per_m_k": {"100 K": 0.138, "150 K": 0.144, "200 K": 0.147, "250 K": 0.148, "300 K": 0.149, "400 K": 0.149, "500 K": 0.15, "600 K": 0.15}, "notes_on_the_results": {"cautions": ["In cells 3, 5 and 6, some interpolated modes away from Γ are imaginary, and are left out."]}}, "minimum_thermal_conductivity": {"method": "Cahill and Pohl's formula, for comparison, with the speeds of sound from Voigt's averages of VASP's r²SCAN+rVV10 elastic constants. For those a learned potential proposed how the ions follow a strain.", "known_error": "It reads high. For about 35 chalcogenides, the value at 300 K was a median 1.3 times the measured one, and 1.1 to 2.1 for eight in ten. Such cells' Young's moduli average about 14% under the measured ones, so the speeds are probably a little low.", "longitudinal_and_transverse_speeds_km_per_s": [2.28, 1.21], "at_300_k_w_per_m_k": 0.26, "at_high_temperature_w_per_m_k": 0.26}, "thermodynamics": {"method": "Our harmonic sums over the same r²SCAN+rVV10 modes of our DFT code, at constant volume.", "known_error": "They weren't checked against measurements. They leave out anharmonicity, expansion, the glass transition and the configurational entropy.", "heat_capacity_j_per_g_k": {"100 K": 0.19, "150 K": 0.215, "200 K": 0.226, "250 K": 0.232, "300 K": 0.235, "400 K": 0.239, "500 K": 0.24, "600 K": 0.241}, "vibrational_entropy_at_300_k_j_per_k_and_mole_of_atoms": 45.9, "zero_point_energy_mev_per_atom": 21.2}, "vibrations": {"method": "Our sums over the same harmonic r²SCAN+rVV10 modes and Allen–Feldman diffusivities of our DFT code, with the cells pooled. A participation ratio is 1 where all atoms share a mode's energy equally.", "known_error": "They weren't checked against measurements. In four cells of various glasses, VASP's wavenumbers agreed within about 5 cm⁻¹ (root mean square). So small a cell describes the lowest band poorly, and overstates a localised mode's participation ratio.", "columns": ["per cent of the modes", "their mean diffusivity in mm²/s", "per cent of the conductivity at 300 K", "their mean participation ratio at Γ", "per cent of the infrared intensity at Γ, by the Born charges of every cell"], "by_wavenumber_per_cm": {"0 to 20": [3.0, 0.502, 12.9, 0.38, 0.8], "20 to 40": [10.4, 0.277, 25.0, 0.47, 2.6], "40 to 60": [13.8, 0.192, 22.9, 0.47, 5.2], "60 to 80": [13.5, 0.135, 15.6, 0.45, 7.2], "80 to 100": [10.5, 0.097, 8.7, 0.37, 9.3], "100 to 120": [6.7, 0.069, 3.9, 0.26, 9.8], "120 to 140": [6.3, 0.053, 2.8, 0.21, 13.3], "140 to 160": [8.9, 0.049, 3.7, 0.22, 12.8], "160 to 180": [8.0, 0.037, 2.4, 0.17, 10.5], "180 to 200": [5.0, 0.022, 0.9, 0.1, 7.6], "200 to 220": [5.1, 0.018, 0.7, 0.08, 7.4], "220 to 240": [3.3, 0.009, 0.2, 0.05, 4.3], "240 to 260": [2.6, 0.006, 0.1, 0.05, 4.1], "260 to 280": [2.1, 0.005, 0.1, 0.04, 3.8], "280 to 300": [0.8, 0.003, 0.0, 0.03, 1.4]}}, "dielectric_response": {"method": "Perturbation theory in r²SCAN+rVV10 by our DFT code, on one shifted k-point, with the ions' part from the harmonic modes at Γ. One soft mode can dominate that part in a cell, so these are medians over every cell.", "known_error": "These weren't checked against measurements, and defect levels in a quenched cell's gap can inflate them. In 99 chalcogenide cells the electronic constant was a median 6% above that of a method in VASP, and the static one 9%. In every cell, the program warned that the k-points may be too few for this response.", "electronic_dielectric_constant": 14.7, "static_dielectric_constant": 31.8, "mean_born_charges_e": {"Ge": 2.25, "Sb": 2.81, "Se": -2.16, "Te": -1.82}}, "notes_on_the_results": {"remarks": ["1 of the 6 melts showed Bragg peaks at first, and ended amorphous only when cooled again, faster."]}, "run_times": ["r²SCAN+rVV10 relaxation, perturbation theory with a field and Allen–Feldman sums in our DFT code, 6 runs (100 atoms): 1,074 to 2,942 s each on 16 vCPUs (AMD EPYC)."]}